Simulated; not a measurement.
{"material": "PtTeS on MoS₂", "family": "stacked monolayers of transition-metal dichalcogenides", "design": {"first": "MoS2", "second": "PtTeS"}, "what": "The band offsets of one monolayer on another. The barrier for an electron is the second sheet's conduction edge less the first's, and for a hole the first's valence edge less the second's. Where a sheet's two faces are of different elements, the one named last faces the other sheet. A polar sheet's free structure may be given either way up. No sheet's stability was tested. Structures are Cartesian, in Å.", "method": "The programs are VASP 6.6.1 (our patched build r9) and our DFT code, both without spin polarisation. Each free sheet is relaxed in r²SCAN+rVV10 in VASP, within its structure type, after a rough relaxation in PBEsol. Its band edges against the vacuum are from HSE06 in VASP, plus a shift by spin–orbit coupling. Its r²SCAN edges, which are given for comparison, are also VASP's, without the coupling. For MoS₂, the spin–orbit shift is from r²SCAN in VASP. For PtTeS, the spin–orbit shift is from r²SCAN in VASP. The rise in the vacuum level across PtTeS is from HSE06 in VASP, without the coupling. A slightly strained common cell gives the spacing, the binding and the dipole that joining makes, which is added to the offsets. The stack is relaxed in r²SCAN+rVV10 in VASP, with no dipole correction, and then in our DFT code, with a dipole correction, to forces of 0.03 eV/Å. Its binding and dipole are from single points in r²SCAN+rVV10 in our DFT code, with a dipole correction and without spin–orbit coupling. The common cell stands for a twisted or incommensurate stack, on which the spacing and binding depend. The sheets' mixing of states and screening of each other are left out, as are excitons, and an alloy is one ordered cell. The check against measurements used only VASP, with spin–orbit shifts from r²SCAN, so the steps in our DFT code are untested against measurement.", "check_against_measurements": {"summary": "Five measured barriers for electrons, all between dichalcogenides of Mo, W or Pt, were missed by 0.07 eV on average, and the difference between two that share a sheet by 0.13 eV, against 0.29 for predicting no change. Three are differences of excitons' energies that neglect their binding, so are probably too small (Baranowski 2017, Catanzaro 2023, Zhao 2024), one is converted from a valence offset (Li 2021, with Goryca 2019's gaps), and the only one from tunnelling spectra was missed by 0.26 eV (Zhang 2025). No polar sheet, no sheet of Zr, Hf or Pd, and no gap or binding energy was checked.", "properties": {"barrier for electrons": {"bar": "missed, with only five measured junctions and four independent changes, where it asks for six of each (their error in a change was 0.13 eV, against 0.29 for predicting none)", "least_change_taken_as_resolved": "0.3 eV"}}, "failed": {"barrier for holes": "an error in a change of 1.12 eV, against a bar of 0.35 and 1.07 for predicting no change, mostly through three doubtful measurements among nine"}}, "caution": "Some of these results are doubtful; see the notes after them.", "first": {"name": "MoS2", "formula": "MoS2", "structure_type": "trigonal prisms, like MoS₂", "edges_against_the_facing_vacuum_eV": {"r2SCAN": {"valence": -6.111, "conduction": -4.344}, "HSE06": {"valence": -6.361, "conduction": -4.207}, "HSE06_with_spin_orbit_shift": {"valence": -6.286, "conduction": -4.212}}, "edges_in_this_cell's_zone": ["K", "K"], "gap_eV": 2.074, "least_direct_gap_eV": 2.074, "vacuum_rise_from_far_to_facing_side_eV": 0.0, "before_relaxing": {"symbols": ["S", "Mo", "S"], "cell": [[3.1571, 0.0, 0.0], [-1.57855, 2.734129, 0.0], [0.0, 0.0, 17.153204]], "positions": [[-0.0, 1.822753, 7.0], [0.0, 0.0, 8.576602], [-0.0, 1.822753, 10.153204]]}, "relaxed": {"symbols": ["S", "Mo", "S"], "cell": [[3.174149, 0.0, 0.0], [-1.587075, 2.748894, 0.0], [0.0, 0.0, 17.111484]], "positions": [[-0.0, 1.832596, 7.0], [-0.0, 0.0, 8.555742], [-0.0, 1.832596, 10.111484]]}}, "second": {"name": "PtTeS", "formula": "PtTeS", "structure_type": "octahedra, like CdI₂", "edges_against_the_facing_vacuum_eV": {"r2SCAN": {"valence": -6.576, "conduction": -5.498}, "HSE06": {"valence": -6.78, "conduction": -5.339}, "HSE06_with_spin_orbit_shift": {"valence": -6.597, "conduction": -5.367}}, "edges_in_this_cell's_zone": ["Γ", "K"], "gap_eV": 1.23, "least_direct_gap_eV": 1.786, "vacuum_rise_from_far_to_facing_side_eV": 1.621, "before_relaxing": {"symbols": ["S", "Pt", "Te"], "cell": [[3.4463, 0.0, 0.0], [-1.72315, 2.984583, 0.0], [0.0, 0.0, 17.243592]], "positions": [[-0.0, 1.989722, 7.0], [0.0, 0.0, 8.359818], [1.72315, 0.994861, 10.243592]]}, "relaxed": {"symbols": ["S", "Pt", "Te"], "cell": [[3.755893, 0.0, 0.0], [-1.877947, 3.252699, 0.0], [0.0, 0.0, 16.6527]], "positions": [[-0.0, 2.168466, 7.0], [-0.0, 0.0, 8.208981], [1.877947, 1.084233, 9.6527]]}}, "alignment": "type II, with electrons in PtTeS and holes in MoS₂, 1.03 eV apart", "barriers_from_first_into_second_eV": {"electron": -1.046, "hole": 0.202}, "stack": {"principal_strains": [[0.0124, 0.0124], [-0.012, -0.012]], "spacing_A": 3.25, "rigid_binding_meV_per_A2": 16.23, "rise_of_second_sheet_by_the_dipole_eV": 0.11, "before_relaxing": {"symbols": ["S", "Mo", "S", "S", "Mo", "S", "S", "Mo", "S", "S", "Mo", "S", "S", "Pt", "Te", "S", "Pt", "Te", "S", "Pt", "Te"], "cell": [[6.427328, 0.0, 0.0], [-3.213664, 5.56623, 0.0], [0.0, 0.0, 23.166184]], "positions": [[0.0, 1.85541, 7.0], [0.0, 0.0, 8.555742], [0.0, 1.85541, 10.111484], [-1.606832, 4.638525, 7.0], [-1.606832, 2.783115, 8.555742], [-1.606832, 4.638525, 10.111484], [3.213664, 1.85541, 7.0], [3.213664, 0.0, 8.555742], [3.213664, 1.85541, 10.111484], [1.606832, 4.638525, 7.0], [1.606832, 2.783115, 8.555742], [1.606832, 4.638525, 10.111484], [2.452442, 0.17, 13.513484], [3.523664, 2.02541, 14.722465], [1.381221, 2.02541, 16.166184], [-0.761222, 2.02541, 13.513484], [0.31, 3.88082, 14.722465], [-1.832443, 3.88082, 16.166184], [2.452442, 3.88082, 13.513484], [0.31, 0.17, 14.722465], [4.594884, 0.17, 16.166184]]}, "relaxed": {"symbols": ["S", "Mo", "S", "S", "Mo", "S", "S", "Mo", "S", "S", "Mo", "S", "S", "Pt", "Te", "S", "Pt", "Te", "S", "Pt", "Te"], "cell": [[6.427328, 0.0, 0.0], [-3.213664, 5.56623, 0.0], [0.0, 0.0, 23.176532]], "positions": [[0.112795, 1.905649, 7.059956], [0.108548, 0.049776, 8.60216], [0.120194, 1.90529, 10.142324], [-1.500051, 4.684771, 7.060083], [-1.496281, 2.828845, 8.603777], [-1.503338, 4.679335, 10.144949], [3.322689, 1.905686, 7.061148], [3.317156, 0.051183, 8.603608], [3.322751, 1.905807, 10.152785], [1.712684, 4.692187, 7.059963], [1.718723, 2.836837, 8.603189], [1.708669, 4.697976, 10.143067], [2.320058, 0.121771, 13.394983], [3.378912, 1.958573, 14.643719], [1.219918, 1.95764, 16.099136], [-0.930365, 1.9605, 13.39696], [0.165043, 3.814177, 14.611305], [-1.969939, 3.82865, 16.098657], [2.319089, 3.793338, 13.396359], [0.165429, 0.103056, 14.607912], [4.459295, 0.089612, 16.098715]]}}, "notes_on_the_results": {"warnings": ["One barrier is too near zero for this method to settle the type of alignment."]}, "run_times": ["relaxation in r²SCAN+rVV10, in our DFT code (21 atoms): 34 s on 8 vCPUs (AMD EPYC).", "single point in r²SCAN+rVV10, in our DFT code, 3 runs (9 to 21 atoms): 21 to 33 s each on 8 vCPUs (AMD EPYC, Intel Xeon)."]}